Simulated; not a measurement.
{"formula": "HfZr2Ni2Pd2As4", "space_group": "Pm", "property": "band gap", "method": {"name": "HSE06, without phonons or spin–orbit coupling, but for the values that name the coupling", "program": "dft", "known_error": "In our tests HSE06 closed several narrow gaps, of up to 0.3 eV, and an optical one of 0.75 eV. A zero can also be false where the real crystal has a lower symmetry."}, "structure": {"cell": {"a": 6.55, "b": 3.848, "c": 7.519, "beta": 91.09}, "sites": [["Hf", "1a", 0, 0, 0], ["Zr", "1b", 0.0624, 0.5, 0.3763], ["Zr", "1b", 0.5583, 0.5, 0.5008], ["Ni", "1a", 0.3743, 0, 0.247], ["Ni", "1a", 0.8999, 0, 0.6312], ["Pd", "1b", 0.1643, 0.5, 0.7561], ["Pd", "1b", 0.6821, 0.5, 0.1149], ["As", "1a", 0.2806, 0, 0.5615], ["As", "1a", 0.7703, 0, 0.3227], ["As", "1b", 0.2915, 0.5, 0.0751], ["As", "1b", 0.7718, 0.5, 0.7967]], "relaxed_in": "r²SCAN", "starting_structure": "a calculated one from the Open Quantum Materials Database"}, "values": {"band_gap_eV": 0.0, "band_gap_with_spin_orbit_eV": 0.0}, "ground_state": {"method": "r²SCAN", "program": "dft", "energy_above_hull_meV_per_atom": 36, "band_gap_eV": 0.0, "band_gap_with_spin_orbit_eV": 0.0, "magnetic_order": "none"}, "notes_on_the_results": {"notes": ["The valence and conduction bands overlap, by at least 0.53 eV.", "When HSE06 is made self-consistent with spin–orbit coupling, any gap is still under 0.05 eV."]}, "run_times": {"this_property": ["HSE06 single point with band energies (11 atoms, 105 k-points, bands at 12 k-points): 4.6 min on 16 vCPUs (Intel Xeon).", "HSE06+SOC single point with band energies (11 atoms, 105 k-points, bands at 3 k-points): 8.4 min on 32 vCPUs (Intel Xeon).", "Together these used 5.7 vCPU-hours."]}}